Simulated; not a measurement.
{"formula": "BaAu4In3", "space_group": "P4/mmm", "property": "Mössbauer parameters", "of": {"nucleus": "197Au"}, "method": {"name": "r²SCAN", "program": "dft", "known_error": "Those of linear gold(I) were 11 to 38% too small, and those of square-planar gold(III) up to 1.9 mm/s off, most of all where the measured one is near zero."}, "notes": ["Spin–orbit coupling is left out, which can move the gradients at and beside Au and In. In our tests it moved some heavy elements' by next to nothing, and Bi's in Bi₂Se₃ by over half.", "Where the asymmetry is near 1, the signs and Vzz's axis say little.", "The line was fitted to shifts from −1.47 to +2.45 mm/s, so one outside that range may be further off."], "structure": {"cell": {"a": 5.079, "c": 7.862}, "sites": [["Ba", "1a", 0, 0, 0], ["Au", "4i", 0, 0.5, 0.3191], ["In", "1b", 0, 0, 0.5], ["In", "2h", 0.5, 0.5, 0.1888]], "relaxed_in": "r²SCAN", "starting_structure": "a calculated one from the Alexandria database"}, "values": {"sites": {"Au": {"isomer_shift_mm_per_s": null, "quadrupole_splitting_mm_per_s": 0.56, "Vzz_1e21_V_per_m2": 4.76, "asymmetry": 0.81, "Vzz_axis": "at right angles to c"}}}, "ground_state": {"method": "r²SCAN", "program": "dft", "energy_above_hull_meV_per_atom": 97, "magnetic_order": "none"}, "notes_on_the_results": {"notes": ["The parameters are for atoms at rest. Velocities are for the γ ray of 77.3 keV. The splitting has the sign of eQVzz, for the ground level's tabulated quadrupole moment Q of +547 mb (Stone, IAEA, INDC(NDS)-0833, 2021).", "At Au the isomer shift comes out as +4.28 mm/s.", "By Löwdin's projections in the DFT code, Au's d orbitals hold 9.70 electrons, and dxy + dx²−y² − (dxz + dyz)/2 − dz² is 0.00, with z along the axis of Vzz. These counts move charge from anions to cations, so they compare only between sites with like neighbours, and to about 0.03 electron. A positive imbalance makes Vzz more positive, but uneven p orbitals, which aren't counted, often outweigh it.", "The isomer shift is against a source in Pt, from the density at the nucleus by a straight line that is fitted to the measured shifts of 12 sites. It misses those by nearly a fifth of their range, so the shift isn't given as a value."]}, "run_times": {"this_property": ["r²SCAN single point with electric field gradients (8 atoms, 1,944 k-points): 26 s on 4 vCPUs (AMD EPYC).", "r²SCAN single point with electric field gradients on a coarser k-mesh as a check (8 atoms, 968 k-points): 53 s on 4 vCPUs (Intel Xeon).", "r²SCAN single point (8 atoms, 490 k-points): 21 s on 4 vCPUs (AMD EPYC).", "Together these used 6.7 vCPU-minutes."]}}